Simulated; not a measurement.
{"formula": "ZrNi2P2", "space_group": "P-3m1", "property": "magnetocrystalline anisotropy and orbital moments", "method": {"name": "r²SCAN with spin–orbit coupling, in the projected form, by second variation, summed by tetrahedra", "program": "dft", "known_error": "On 20 ferromagnetic metals in our tests, given their measured structures and orders, it had the measured easy direction for 16 and the anisotropy constant within a factor of two for 10, but another order can reverse its sign. r²SCAN has no unique form for spins that can tilt. On 60 random magnets with small cells, in the DFT code but with smearing, older PAW data and coarser k-meshes, the spin–orbit part in its multicollinear form, which we trust less, differed from the projected form's by a median of 21%, and had the other sign for 6. In the projected form, second variation came within 10% of self-consistent runs for 56 of the 58 of those that had both."}, "notes": ["The anisotropy is for 0 K, and includes the dipolar energy. We haven't tested the orbital moments against measurements."], "caution": "The crystal's structure or ground state is in some doubt; see the notes after the results.", "structure": {"cell": {"a": 3.69, "c": 6.066}, "sites": [["Zr", "1a", 0, 0, 0], ["Ni", "2d", "1/3", "2/3", 0.3651], ["P", "2d", "1/3", "2/3", 0.7334]], "relaxed_in": "r²SCAN", "starting_structure": "a calculated one from the Alexandria database"}, "values": {"anisotropy_constant_MJ_per_m3": -0.068, "anisotropy_energy_meV_per_magnetic_atom": -0.015, "easy_plane_at_right_angles_to": "c", "direction_is_clear_of_the_k_point_error": true, "orbital_moments_μB": {"spins along c": {"Ni": 0.01}, "spins along a": {"Ni": 0.015}}}, "ground_state": {"method": "r²SCAN", "program": "dft", "energy_above_hull_meV_per_atom": 9, "magnetic_order": "antiferromagnetic"}, "notes_on_the_results": {"notes": ["In the calculated order, spins are parallel out to 4.56 Å, and opposed in all of the Ni–Ni pairs at 4.91 Å and in none at 5.87 Å. The real crystal's pattern can be another.", "Spin–orbit coupling is added to the collinear state by second variation. In r²SCAN the spin moments within atomic spheres are Ni ±0.22 μB.", "The spins lie in the plane at right angles to c. Along c they cost 0.0151 meV per magnetic atom more, so K = −0.068 MJ/m³, to within about 0.005 from the k-points and how they are summed.", "In meV per magnetic atom, the energy along a less that along c is made of −0.0133 from spin–orbit coupling in second variation with smearing, −0.0010 from removing the smearing and −0.0008 from the dipolar fields between the atoms (without a sample's shape). Half the change in each element's spin–orbit energy is Zr +0.0010, Ni −0.0155, P +0.0015. That splits what two elements cause together equally between them, and would add up to the first part if second order were exact.", "Orbital moments are means over a site's atoms, projected on orthogonalised (Löwdin) atomic orbitals, in second variation, and positive where parallel to the atom's spin.", "The dipolar part is summed over the spin density of the run without spin–orbit coupling. It leaves out each atom's field on itself, taking an atom to be all the points that lie nearest to it. With touching spheres as the atoms, it would be −0.0009 meV per magnetic atom, in place of −0.0008.", "In its projected form, r²SCAN sees the spin density only along the direction that is being tested, so a tilt of the spins away from that direction has no exchange field.", "The finest k-mesh has 2,400 points. The directions' energies are summed on it by tetrahedra, which have no smearing but converge more slowly with the k-mesh. The density, the spin and orbital moments and the elements' shares have a Gaussian smearing of 0.1 eV. The PAW data and the cutoff, of 528 eV, are the defaults of the DFT code.", "The remaining notes are on the crystal's structure and ground state.", "Only some starts reach its moments, and DFT often gives such a metal moments that the real one lacks, so this one's may not be real."]}, "run_times": {"this_property": ["r²SCAN single point (10 atoms, 300 k-points, spin-polarised): 27 s on 4 vCPUs (Intel Xeon).", "NumPy and SciPy, dipolar sum over the spin density: 8 s on 4 vCPUs (Intel Xeon).", "r²SCAN single point with force-theorem magnetic anisotropy, continued from the converged state (10 atoms, 300 k-points, 2,400-point k-mesh for the non-self-consistent bands, spin-polarised): 2.9 min on 4 vCPUs (Intel Xeon).", "Together these used 14 vCPU-minutes."]}}